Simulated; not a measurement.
{"formula": "AlSBr", "space_group": "C2/m", "property": "relaxed structure and formation energy", "method": {"name": "r²SCAN+rVV10", "program": "dft", "known_error": "On crystals of molecules or chains in our tests, it missed measured formation enthalpies by 0.07 eV per atom and volumes by 3% on average. Its competing phases and elements may have used any of our builds. Put on one zero, their energies agreed within 0.13 meV per atom in nine of ten, but about one magnetic run in fifty ended in another state."}, "notes": ["The hull is built from a list of measured and predicted phases of these elements, in the same method. Most of those were relaxed by a learned potential and then loosely by DFT, which in a few left the potential's cell as it was.", "The formation energy is relative to fcc Al, orthorhombic S₈ and solid Br₂.", "The gap in r²SCAN+rVV10 is typically 20 to 30% too narrow, by our tests."], "values": {"formation_energy_eV_per_atom": -1.247, "energy_above_hull_meV_per_atom": 15, "cohesive_energy_eV_per_atom": 4.01, "band_gap_eV": 3.68, "gap_is_direct": true, "least_direct_gap_eV": 3.68, "density_g_per_cm3": 2.97, "volume_Å3_per_atom": 25.91, "magnetic_order": "none", "dimensions_of_bonding": 1, "is_polar": false, "nearest_neighbours_Å": {"Al–Br": 2.25, "Al–S": 2.29}, "neighbours": {"Al": "1 Br at 2.25 Å and 3 S (2 at 2.29 and 1 at 2.32 Å) [AlBrS₃ tetrahedron, angles 97 to 118°]", "S": "3 Al (2 at 2.29 and 1 at 2.32 Å)", "Br": "1 Al at 2.25 Å"}, "shortest_distances_of_other_pairs_Å": {"Al–Al": 3.06}, "lowest_mixture_of_other_formulas": [{"formula": "Al2S3", "space_group": "I4_1/amd", "share_of_atoms": 0.556, "formation_energy_eV_per_atom": -1.26, "structure_is_from": "the Materials Project"}, {"formula": "AlBr3", "space_group": "C2/m", "share_of_atoms": 0.444, "formation_energy_eV_per_atom": -1.246, "structure_is_by_analogy": true}], "energy_above_that_mixture_meV_per_atom": 7}, "structure": {"cell": {"a": 14.005, "b": 3.695, "c": 6.666, "beta": 115.66}, "sites": [["Al", "4i", 0.1744, 0, 0.0446], ["S", "4i", 0.3577, 0, 0.1791], ["Br", "4i", 0.1122, 0, 0.3046]], "relaxed_in": "r²SCAN+rVV10", "before_relaxation": {"source": "a calculated one from the Alexandria database", "space_group": "C2/m", "cell": {"a": 14.895, "b": 3.721, "c": 7.147, "beta": 102.97}, "sites": [["Al", "4i", 0.1773, 0, 0.0504], ["S", "4i", 0.3375, 0, 0.1474], ["Br", "4i", 0.0965, 0, 0.2829]]}}, "notes_on_the_results": {"notes": ["DFT reaches this structure both by itself and after a learned potential has taken the relaxation's first steps. No distortion of lower symmetry was looked for, except any that an order of spins or orbitals brings, so the crystal may be unstable against one.", "Through its 3 S and 1 Br, Al shares edges with 2 Al, and corners with 2 Al (Al–S–Al 107°).", "The strongest bonds, judged by their lengths, form chains, and the shortest contact between those is Al–Br at 3.67 Å.", "The crystal lies 15 meV per atom above another structure of this formula, one from Alexandria in space group Pca2_1. That structure has a formation energy of −1.262 eV per atom and 26.3 Å³ per atom, and is listed with 12 atoms in its primitive cell. On its own mesh of k-points, that structure's gap is 4.3 eV in r²SCAN+rVV10.", "The AlBr₃ in the mixture lies 26 meV per atom below a measured form, which is in space group P2_1/c (COD 1557154).", "No moments survive from a start with parallel spins.", "The band gap is direct, at a point near k = (0.49, 0, 0.08). The valence bands are as high at the zone-boundary point k = (1, 0, 0), to within 0.01 eV. Here k is in the reciprocal axes of the conventional cell."]}, "run_times": {"relaxation_and_ground_state": ["The learned potential PET-MAD, first guess at the structure, which DFT may not use (6 atoms): 14 s on 4 vCPUs (AMD EPYC).", "r²SCAN+rVV10 single point, 2 runs (6 atoms, 60 k-points, spin-polarised): 8 to 9 s each on 4 vCPUs (Intel Xeon).", "r²SCAN+rVV10 relaxation, 3 runs (6 atoms): from 9 s (48 k-points, 6 steps) to 12 s (60 k-points, 8 steps) on 4 vCPUs (Intel Xeon), summing to 32 s.", "r²SCAN+rVV10 relaxation (6 atoms, 240 k-points, 2 steps): 7 s on 16 vCPUs (Intel Xeon).", "r²SCAN+rVV10 single point with band energies, 3 runs (6 atoms, 60 k-points): from 7 s (bands at 11 k-points) to 13 s (bands at 29 k-points) on 4 vCPUs (Intel Xeon), summing to 31 s.", "Together these used 8.1 vCPU-minutes."]}}